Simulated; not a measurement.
{"property": "adsorption energy", "adsorbate": "AlMe2Cl", "adsorbate_name": "chlorodimethylaluminium", "adsorbate_formula": "C2H6AlCl", "surface": "graphite(0001)", "series": ["Adsorption of AlMe2Cl on layered materials, changing the material"], "definition": "The energy of the slab with one adsorbate, less those of the relaxed clean slab and the free adsorbate, so that a negative one means binding. It has no zero-point, thermal or spin–orbit term.", "method": "Plane-wave PAW DFT, with a dipole correction and Gaussian smearing of 0.2 eV, extrapolated to none. r²SCAN+rVV10 relaxed the slabs at a cutoff of 570 eV with a shifted 3×3 mesh. rev-vdW-DF2 and RPBE-D3 are self-consistent single points on those structures, at 510 eV. D3 is the dftd3 library's, with zero damping for RPBE. The free adsorbate is in a box, at Γ with 0.01 eV of smearing, relaxed from a conformer that the learned potential OrbMol chose. The DFT code's cutoffs are the middle of a smooth edge, and its single points have its search for lower electronic states. The slab's runs have no spin.", "slab": "The slab was cut from the bulk crystal, with 3 sheets. The lowest 2 are held. Its cell has 150 C, and one adsorbate on one side, which is 0.77 per nm².", "search": "The learned potential PET-MAD with D3 and another learned potential proposed poses from 240 starts and 48 further moves. DFT took a few steps in 10 trials, and went on to relax 4. The search was for the whole molecule, and didn't look for its reactions, whose products may lie much lower. Starts were put in contact, so a barrier may lie between the gas and a structure here.", "known_errors": "Against 9 measured energies of hydrocarbons, N₂ and CO on graphite or graphene, r²SCAN+rVV10 passed our check. It missed them by 0.01 eV on average (3% of their mean), and changes between like cases by 0.02 eV (7%). The other methods' errors in the energies were 6% in rev-vdW-DF2 and 6% in RPBE-D3. None of those adsorbates had Al or Cl, so this case counts as unchecked. In 76 adsorptions of molecules on silicon and, less often, its oxide and nitride, mostly weak ones, the mean differences from our values corrected to CCSD(T) were 8% (0.05 eV) for r²SCAN+rVV10, 10% for rev-vdW-DF2, 12% for ωB97M-V, 15% for RPBE-D3 and 17% for HSE06-D3. In 70 random cases, two searches that were at least as thorough as this one differed by over 0.05 eV in five (by up to 1.2 eV, or about 50%), and in a sixth only one of them found a minimum with the molecule whole. So a lower structure is missed in a few per cent or more. In 25 cases, 1.3 to 2 times the area moved the energy by 0.02 eV on average (1%), and 0.19 at most. In 27 cases on nine crystalline faces, a slab half as thick again moved it by 0.01 eV on average (1%) and 0.08 at most, but on rutile TiO₂(110) the thickness moved it by up to 0.3 eV (12%).", "notes": ["The energies count from a single molecule, but its vapour can be largely dimers or larger clusters, from which it would bind less strongly."], "adsorption_energy_eV": {"r²SCAN+rVV10": -0.56, "rev-vdW-DF2": -0.52, "RPBE-D3": -0.51}, "agreement": "The 3 functionals agree on the sign. They span 0.05 eV, or 9% of r²SCAN+rVV10's value.", "the_same_from_half_of_[AlMe2Cl]2_eV": {"r²SCAN+rVV10": 0.16, "rev-vdW-DF2": 0.12, "RPBE-D3": 0.07}, "log10_of_the_desorption_rate_per_s": {"about": "Only an estimate, which takes the binding energy for the barrier. Its prefactor of 1e16 per second is assumed, and could be off by two or three powers of ten. Each 0.1 eV of error in the energy is about another, and r²SCAN+rVV10 mostly binds too strongly, so the true rate is probably higher, and may lie outside the range. A reaction may come first.", "150 °C": {"r²SCAN+rVV10": 9, "range_over_the_functionals": [9, 10]}, "300 °C": {"r²SCAN+rVV10": 11, "range_over_the_functionals": [11, 12]}}, "in_r²SCAN+rVV10": {"geometry": {"about": "A bond here is a distance within 0.4 Å of the sum of two covalent radii, or 0.3 Å with H.", "binding": "No atom of it is within bonding distance of the surface, and it has no ordinary hydrogen bond.", "pair_that_comes_nearest_to_a_bond_ang": {"adsorbate Al to surface C": 3.11}, "height_of_its_lowest_Al_over_the_outermost_C_ang": 3.12, "its_most_changed_bonds_free_and_adsorbed_ang": {"Al–Cl": [[2.112, 2.124]]}, "largest_move_in_the_slab_but_for_H_ang": {"C": 0.06}, "shortest_distance_to_its_periodic_images_ang": 7.19}, "parts_of_the_energy_eV": {"straining_the_slab": 0.01, "straining_the_adsorbate": 0.04, "joining_the_two_in_those_shapes": -0.61}, "rVV10's_term_within_the_whole_eV": -0.36, "bader_charges_e": {"net_on_the_adsorbate's_atoms": -0.01}, "dipole_of_the_free_adsorbate_debye": 2.09, "work_function_clean_and_covered_eV": [4.29, 4.53], "structure": {"about": "In Å, from the slab's nearest atom, with z along the outward normal.", "cell_ang": [[12.274, 0.0, 0.0], [-6.137, 10.629, 0.0], [0.0, 0.0, 28.0]], "adsorbate": ["Al -1.35 -2.06 3.13", "C -1.24 -0.13 3.31", "H -0.35 0.30 2.84", "H -1.19 0.11 4.37", "H -2.12 0.39 2.91", "C -2.97 -3.11 3.31", "H -3.85 -2.62 2.91", "H -3.15 -3.28 4.37", "H -2.89 -4.10 2.85", "Cl 0.49 -3.11 3.30"], "nearest_atoms_of_the_slab": ["C 0.00 0.00 0.00", "C -2.46 -4.25 0.00", "C -3.68 -2.13 0.00", "C -2.46 0.00 0.00", "C -1.23 0.71 0.00", "C -3.68 -3.55 0.00", "C -1.23 -2.13 0.02", "C 1.23 0.71 0.01", "C -2.46 -5.67 0.01", "C -4.91 -1.42 0.01", "C -3.68 0.71 0.01", "C -1.23 -3.55 0.01", "C 0.00 -1.42 0.01", "C -2.46 -1.42 0.01", "C 1.23 -3.54 0.00", "C -1.23 2.12 0.01", "C -4.91 -4.25 0.01", "C 1.23 -2.13 0.00", "C 0.00 -4.25 0.00", "C -3.68 2.12 0.01", "C -6.14 -2.13 0.01", "C 1.23 2.12 0.01", "C -3.68 -6.38 0.01", "C -2.46 2.83 0.01", "C -6.14 -3.54 0.01", "C 0.00 2.83 0.01", "C -4.91 -5.67 0.01"]}}, "orbital_levels_from_the_vacuum_eV": {"about": "An empty level within 1.2 eV of the vacuum is left out.", "r²SCAN+rVV10": {"free_adsorbate": {"highest_filled": -6.88}}}, "runs_below": "They are those on the slab with its adsorbate, and any that ran out of memory. The references' had like inputs, and are left out with their warnings. The first steps were stopped after six on purpose, which the DFT code can call a failure.", "run_times": ["relaxations with a learned potential, and not DFT (160 atoms): 26 s on one shared H100.", "search for poses with the learned potential PET-MAD-S 1.6.0 and D3 (160 atoms): 3,492 s on 16 vCPUs (AMD EPYC).", "r²SCAN+rVV10 first steps from several poses in the DFT code, 3 runs (160 atoms): 939 to 1,780 s each on 8 vCPUs (AMD EPYC).", "r²SCAN+rVV10 relaxation, 3 runs (160 atoms): 443 to 1,152 s each on 8 vCPUs (AMD EPYC).", "r²SCAN+rVV10 single point, 4 runs (160 atoms): 154 to 385 s each on 8 vCPUs (AMD EPYC).", "rev-vdW-DF2 and RPBE single points (160 atoms): 202 s on 8 vCPUs (AMD EPYC).", "run in the DFT code that needed more memory: 62 s on 8 vCPUs (AMD EPYC)."]}